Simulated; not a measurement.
{"material": "Pd₅In₃ on 6H-SiC(0001)", "family": "contacts to silicon carbide", "design": {"semiconductor": "6H-SiC", "face": "(0001)", "contact": "Pd5In3"}, "name": "Pd₅In₃ on 6H-SiC(0001)", "semiconductor": "6H-SiC", "semiconductor_face": "(0001)", "contact": "Pd5In3", "contact_structure": "relaxed from COD 1539292", "contact_space_group": "Pbam", "spin": "none, so any magnetic order is left out", "terminating_element": null, "segregated_element": null, "method": "Periodic cells of alternating semiconductor and contact, each with two interfaces and its own orientation of the contact, which takes the strain. The learned potential PET-MAD chose each cell's endings and arrangement. Our DFT code then relaxed all but the semiconductor's middle in r²SCAN (PAW, 480 eV). A barrier joins r²SCAN's Fermi level to the bulk's HSE06 band edges through the electrostatic potential in that middle, with spin–orbit coupling in the valence edge. It is the named face's, and the interface energy is the mean of that face's and the opposite one's. The interface energy is against the bulk semiconductor and the strained contact, whose strain energy is the learned potential's, at the chemical potentials given, which are in the middle of any range that is left free, and against the pure element for any added atoms. That with no reservoir has each cell at the potentials that favour it least, of those that the two crystals allow. A relaxation has settled once its forces are under 0.12 eV/Å and the next step promises under 0.03 eV, or once they are under 0.35 eV/Å and two steps have gained under 0.03 eV.", "check_against_measurements": {"summary": "This method failed its comparison with measurements on such contacts. Against 8 published barriers of cleanly laid or reacted contacts on bare 6H-SiC, it was 0.39 eV off (root mean square), and 0.18 eV too high on average. Seven more, on oxygen-covered 3C-SiC, were 0.71 eV too low. Over all 15, the difference between two contacts was 0.51 eV off, which is worse than the 0.41 eV of predicting none, and had the right sign in only 12 of 23 pairs that differ by 0.2 eV or more. Most compounds, and interface energies, are unchecked. The calculated gaps are 0.11 to 0.14 eV under the measured ones in Hara's thesis (Kyoto University). So these values are this method's, and aren't known to be a real contact's.", "properties": {}}, "notes": ["with one cell, the barrier is that of the arrangement found, and another search could give a different one", "on this polar face the barrier is rough, as the potential's slope in the semiconductor's middle is followed in a straight line to the face", "every interface is clean and at 0 K; the search lets the outer 3 to 4 Å of each crystal mix, which for a reactive metal can take up most or all of the contact, as that may be only 11 Å thick", "the search is short and can miss the lowest arrangement, and the barriers have no image lowering or band bending", "the k-mesh is shifted to leave out the zone's centre, so states at a band's very edge aren't sampled; a negative barrier means that the Fermi level lies in the band, and its size is rough", "VASP supplied the band edges' small steps from the k-mesh to the true extrema, and the spin–orbit shift", "the search could add or remove outer atoms, so the element that meets the contact needn't be the one that usually ends this face"], "electron_barrier_eV": 1.37, "hole_barrier_eV": 1.54, "hse06_band_gap_eV": 2.91, "interface_energy_J_per_m2": 1.35, "interface_energy_with_no_reservoir_J_per_m2": 2.09, "values_are": "means over the cells", "cells_without_a_result": 0, "barrier_standard_error_eV": 0.27, "barrier_standard_error_is": "from the 0.27 eV by which such a contact's cells usually scatter", "chemical_potentials_against_the_elements_eV": {"Si": -0.36, "C": -0.36, "Pd": -0.47, "In": -0.78}, "cells": [{"contact_face": "(010)", "contact_strains_percent": [-3.4, -5.8], "area_angstrom2": 65.6, "formula": "C64In18Pd36Si73", "electron_barrier_eV": 1.37, "hole_barrier_eV": 1.54, "interface_energy_J_per_m2": 1.35, "rough_electron_barrier_at_the_opposite_face_eV": 1.43, "k_mesh": [6, 2, 1], "largest_force_eV_per_angstrom": 0.067, "relaxation_settled": true, "thickest_mixed_layer_angstrom": 0.0, "contact_atoms": 54, "contact_atoms_over_3.6_angstrom_from_the_semiconductors": 33, "structure_from_the_learned_potential": {"lattice_angstrom": [[0.0, 5.329, 0.0], [-12.307, 0.0, 0.0], [-0.931, 1.316, 36.2]], "species": ["Pd", "In", "Pd", "Pd", "In", "In", "Pd", "Pd", "In", "In", "In", "Pd", "Pd", "Pd", "Pd", "Pd", "Pd", "Pd", "Si", "Si", "Si", "Si", "Si", "Si", "Si", "C", "C", "C", "C", "C", "C", "C", "C", "Si", "Si", "Si", "Si", "Si", "Si", "Si", "Si", "C", "C", "C", "C", "C", "C", "C", "C", "Si", "Si", "Si", "Si", "Si", "Si", "Si", "Si", "C", "C", "C", "C", "C", "C", "C", "C", "Si", "Si", "Si", "Si", "Si", "Si", "Si", "Si", "C", "C", "C", "C", "C", "C", "C", "C", "Si", "Si", "Si", "Si", "Si", "Si", "Si", "Si", "C", "C", "C", "C", "C", "C", "C", "C", "Si", "Si", "Si", "Si", "Si", "Si", "Si", "Si", "C", "C", "C", "C", "C", "C", "C", "C", "Si", "Si", "Si", "Si", "Si", "Si", "Si", "Si", "C", "C", "C", "C", "C", "C", "C", "C", "Si", "Si", "Si", "Si", "Si", "Si", "Si", "Si", "C", "C", "C", "C", "C", "C", "C", "C", "Si", "Si", "Si", "Si", "Si", "Si", "Si", "Si", "Si", "Si", "Pd", "Pd", "Pd", "Pd", "Pd", "Pd", "In", "In", "In", "Pd", "Pd", "Pd", "Pd", "Pd", "Pd", "In", "In", "In", "Pd", "Pd", "Pd", "In", "In", "In", "Pd", "Pd", "Pd", "Pd", "Pd", "Pd", "In", "In", "In", "Pd", "Pd", "Pd"], "cartesian_positions_angstrom": [[-12.309, 2.675, -14.566], [-0.001, 5.38, -14.73], [-8.271, 2.772, -14.392], [-4.03, 2.767, -14.391], [-7.931, 0.173, -13.714], [-4.374, 0.17, -13.715], [-10.308, 4.298, -13.374], [-1.999, 4.298, -13.375], [-6.152, 3.002, -12.867], [-10.644, 1.75, -12.616], [-1.668, 1.747, -12.618], [-12.306, 4.832, -11.396], [-6.153, 0.437, -11.325], [-4.085, 2.619, -11.234], [-8.222, 2.621, -11.236], [-3.078, 5.263, -11.028], [-9.233, 5.267, -11.028], [-12.308, 2.09, -9.96], [-6.155, 2.216, -9.795], [-4.867, 4.374, -9.769], [-7.44, 4.374, -9.77], [-1.494, 4.098, -9.731], [-10.811, 4.098, -9.73], [-2.529, 1.796, -9.668], [-9.777, 1.801, -9.668], [-6.154, 1.799, -7.924], [-7.69, 4.453, -7.89], [-4.618, 4.454, -7.89], [-1.531, 4.414, -7.861], [-10.778, 4.414, -7.86], [-3.033, 1.771, -7.849], [-9.275, 1.771, -7.849], [-12.307, 1.774, -7.79], [-0.001, 0.007, -7.264], [-4.599, 2.666, -7.271], [-7.71, 2.666, -7.27], [-3.064, 5.319, -7.26], [-9.244, 5.318, -7.26], [-6.155, 0.02, -7.265], [-1.508, 2.654, -7.177], [-10.801, 2.654, -7.177], [-9.231, -0.005, -5.358], [-10.767, 2.665, -5.304], [-6.154, 5.337, -5.366], [-7.695, 2.664, -5.366], [-3.077, 5.324, -5.358], [-4.614, 2.664, -5.367], [-0.001, -0.006, -5.348], [-1.542, 2.665, -5.305], [-10.771, 4.442, -4.713], [-0.001, 1.769, -4.707], [-7.693, 4.441, -4.728], [-9.229, 1.772, -4.718], [-4.615, 4.441, -4.728], [-6.154, 1.78, -4.729], [-1.537, 4.442, -4.713], [-3.08, 1.772, -4.718], [-10.768, 4.441, -2.831], [0.0, 1.776, -2.831], [-7.692, 4.441, -2.831], [-9.23, 1.776, -2.831], [-4.615, 4.441, -2.831], [-6.153, 1.776, -2.831], [-1.538, 4.441, -2.831], [-3.077, 1.776, -2.831], [0.0, 3.553, -2.204], [-1.538, 0.888, -2.204], [-9.23, 3.553, -2.204], [-10.768, 0.888, -2.204], [-6.153, 3.553, -2.204], [-7.692, 0.888, -2.204], [-3.077, 3.553, -2.204], [-4.615, 0.888, -2.204], [0.0, 3.553, -0.317], [-1.538, 0.888, -0.317], [-9.23, 3.553, -0.317], [-10.768, 0.888, -0.317], [-6.153, 3.553, -0.317], [-7.692, 0.888, -0.317], [-3.077, 3.553, -0.317], [-4.615, 0.888, -0.317], [-9.23, 0.0, 0.314], [-10.768, 2.664, 0.314], [-6.153, 5.329, 0.314], [-7.692, 2.664, 0.314], [-3.077, 5.329, 0.314], [-4.615, 2.664, 0.314], [0.0, 0.0, 0.314], [-1.538, 2.664, 0.314], [-9.23, 0.0, 2.206], [-10.768, 2.664, 2.206], [-6.153, 5.329, 2.206], [-7.692, 2.664, 2.206], [-3.077, 5.329, 2.206], [-4.615, 2.664, 2.206], [0.0, 0.0, 2.206], [-1.538, 2.664, 2.206], [0.0, 3.553, 2.831], [-1.538, 0.888, 2.831], [-9.23, 3.553, 2.831], [-10.768, 0.888, 2.831], [-6.153, 3.553, 2.831], [-7.692, 0.888, 2.831], [-3.077, 3.553, 2.831], [-4.615, 0.888, 2.831], [-0.003, 3.556, 4.719], [-1.54, 0.892, 4.715], [-9.228, 3.554, 4.721], [-10.764, 0.891, 4.719], [-6.152, 3.551, 4.727], [-7.69, 0.884, 4.722], [-3.08, 3.556, 4.725], [-4.618, 0.89, 4.721], [-10.769, 4.442, 5.342], [0.0, 1.776, 5.337], [-7.687, 4.436, 5.355], [-9.223, 1.778, 5.347], [-4.617, 4.449, 5.355], [-6.158, 1.772, 5.354], [-1.542, 4.449, 5.347], [-3.08, 1.776, 5.346], [-12.305, 1.774, 7.221], [-10.771, 4.437, 7.229], [-3.077, 1.78, 7.236], [-1.542, 4.456, 7.238], [-9.218, 1.777, 7.238], [-6.161, 1.77, 7.251], [-4.62, 4.458, 7.252], [-7.688, 4.43, 7.253], [-1.532, 2.676, 7.84], [-10.768, 2.654, 7.846], [-4.622, 2.675, 7.846], [-9.23, 5.326, 7.843], [-12.303, 5.332, 7.864], [-3.077, 0.009, 7.892], [-7.686, 2.657, 7.904], [-6.164, 5.327, 7.904], [-1.523, 2.69, 9.713], [-4.622, 2.691, 9.711], [-10.773, 2.629, 9.728], [-9.242, 5.324, 9.726], [-12.289, 5.327, 9.78], [-3.075, 0.022, 9.829], [-6.191, 5.32, 9.838], [-7.678, 2.64, 9.846], [-3.081, 1.836, 10.344], [-10.751, 4.4, 10.362], [-0.031, 1.773, 10.399], [-1.514, 4.451, 10.438], [-9.25, 1.75, 10.433], [-7.757, 4.428, 10.443], [-4.629, 4.443, 10.454], [-6.09, 1.777, 10.458], [-11.282, 3.341, 12.53], [-2.907, 2.734, 12.523], [-9.115, 4.443, 12.499], [-5.106, 1.651, 12.655], [-0.638, 1.682, 12.775], [-9.423, 1.8, 12.787], [-4.755, 4.287, 12.802], [-1.188, 4.338, 12.825], [-7.153, 0.411, 13.728], [-2.991, 0.436, 14.301], [-11.153, 0.357, 14.333], [-7.112, 3.059, 13.985], [-11.138, 3.025, 14.884], [-3.038, 3.041, 14.879], [-5.281, 1.33, 15.687], [-8.931, 1.33, 15.784], [-0.93, 1.378, 15.915], [-8.855, 3.997, 15.782], [-5.331, 4.004, 15.781], [-0.936, 4.079, 16.155], [-10.968, 5.008, 17.176], [-3.221, 5.016, 17.15], [-7.09, 5.05, 17.435], [-11.084, 2.283, 17.665], [-3.096, 2.285, 17.642], [-7.077, 2.312, 17.652], [-0.937, 3.513, 18.84], [-5.102, 3.675, 18.865], [-9.067, 3.67, 18.869], [-0.938, 0.858, 18.736], [-5.095, 1.015, 18.987], [-9.073, 1.013, 18.994], [-11.159, 4.949, 20.03], [-3.014, 4.952, 20.025], [-7.083, 5.03, 20.267], [-10.943, 2.314, 20.589], [-3.225, 2.316, 20.578], [-7.083, 2.383, 20.61]]}, "structure_relaxed_in_r2scan": {"lattice_angstrom": [[0.0, 5.329, 0.0], [-12.307, 0.0, 0.0], [-0.924, 1.303, 36.236]], "species": ["Pd", "In", "Pd", "Pd", "In", "In", "Pd", "Pd", "In", "In", "In", "Pd", "Pd", "Pd", "Pd", "Pd", "Pd", "Pd", "Si", "Si", "Si", "Si", "Si", "Si", "Si", "C", "C", "C", "C", "C", "C", "C", "C", "Si", "Si", "Si", "Si", "Si", "Si", "Si", "Si", "C", "C", "C", "C", "C", "C", "C", "C", "Si", "Si", "Si", "Si", "Si", "Si", "Si", "Si", "C", "C", "C", "C", "C", "C", "C", "C", "Si", "Si", "Si", "Si", "Si", "Si", "Si", "Si", "C", "C", "C", "C", "C", "C", "C", "C", "Si", "Si", "Si", "Si", "Si", "Si", "Si", "Si", "C", "C", "C", "C", "C", "C", "C", "C", "Si", "Si", "Si", "Si", "Si", "Si", "Si", "Si", "C", "C", "C", "C", "C", "C", "C", "C", "Si", "Si", "Si", "Si", "Si", "Si", "Si", "Si", "C", "C", "C", "C", "C", "C", "C", "C", "Si", "Si", "Si", "Si", "Si", "Si", "Si", "Si", "C", "C", "C", "C", "C", "C", "C", "C", "Si", "Si", "Si", "Si", "Si", "Si", "Si", "Si", "Si", "Si", "Pd", "Pd", "Pd", "Pd", "Pd", "Pd", "In", "In", "In", "Pd", "Pd", "Pd", "Pd", "Pd", "Pd", "In", "In", "In", "Pd", "Pd", "Pd", "In", "In", "In", "Pd", "Pd", "Pd", "Pd", "Pd", "Pd", "In", "In", "In", "Pd", "Pd", "Pd"], "cartesian_positions_angstrom": [[-12.309, 2.65, -14.612], [-0.001, 5.359, -14.732], [-8.292, 2.754, -14.411], [-4.005, 2.745, -14.39], [-7.966, 0.14, -13.749], [-4.337, 0.13, -13.742], [-10.329, 4.266, -13.4], [-1.971, 4.266, -13.399], [-6.155, 2.857, -12.898], [-10.65, 1.725, -12.631], [-1.658, 1.723, -12.628], [-12.309, 4.841, -11.412], [-6.154, 0.456, -11.282], [-4.071, 2.652, -11.241], [-8.233, 2.651, -11.241], [-3.088, 5.285, -11.046], [-9.218, 5.287, -11.047], [-12.306, 2.073, -9.914], [-6.152, 2.236, -9.781], [-4.871, 4.372, -9.755], [-7.437, 4.372, -9.755], [-1.475, 4.106, -9.738], [-10.831, 4.108, -9.739], [-2.54, 1.802, -9.662], [-9.765, 1.806, -9.662], [-6.154, 1.81, -7.915], [-7.688, 4.462, -7.886], [-4.621, 4.462, -7.885], [-1.532, 4.412, -7.865], [-10.775, 4.413, -7.865], [-3.036, 1.781, -7.85], [-9.271, 1.781, -7.85], [-12.308, 1.773, -7.771], [-0.0, 0.0, -7.259], [-4.601, 2.675, -7.263], [-7.707, 2.675, -7.262], [-3.062, 5.325, -7.264], [-9.246, 5.325, -7.264], [-6.154, 0.027, -7.255], [-1.511, 2.657, -7.175], [-10.797, 2.657, -7.175], [-9.233, -0.002, -5.358], [-10.768, 2.666, -5.304], [-6.154, 5.341, -5.358], [-7.694, 2.668, -5.361], [-3.074, 5.327, -5.358], [-4.613, 2.667, -5.361], [-0.0, -0.008, -5.344], [-1.54, 2.666, -5.303], [-10.771, 4.443, -4.713], [-0.0, 1.769, -4.709], [-7.694, 4.446, -4.728], [-9.229, 1.774, -4.718], [-4.613, 4.445, -4.728], [-6.154, 1.783, -4.727], [-1.537, 4.442, -4.713], [-3.078, 1.774, -4.718], [-10.768, 4.441, -2.831], [0.0, 1.776, -2.831], [-7.692, 4.441, -2.831], [-9.23, 1.776, -2.831], [-4.615, 4.441, -2.831], [-6.153, 1.776, -2.831], [-1.538, 4.441, -2.831], [-3.077, 1.776, -2.831], [0.0, 3.553, -2.204], [-1.538, 0.888, -2.204], [-9.23, 3.553, -2.204], [-10.768, 0.888, -2.204], [-6.153, 3.553, -2.204], [-7.692, 0.888, -2.204], [-3.077, 3.553, -2.204], [-4.615, 0.888, -2.204], [0.0, 3.553, -0.317], [-1.538, 0.888, -0.317], [-9.23, 3.553, -0.317], [-10.768, 0.888, -0.317], [-6.153, 3.553, -0.317], [-7.692, 0.888, -0.317], [-3.077, 3.553, -0.317], [-4.615, 0.888, -0.317], [-9.23, 0.0, 0.314], [-10.768, 2.664, 0.314], [-6.153, 5.329, 0.314], [-7.692, 2.664, 0.314], [-3.077, 5.329, 0.314], [-4.615, 2.664, 0.314], [0.0, 0.0, 0.314], [-1.538, 2.664, 0.314], [-9.23, 0.0, 2.206], [-10.768, 2.664, 2.206], [-6.153, 5.329, 2.206], [-7.692, 2.664, 2.206], [-3.077, 5.329, 2.206], [-4.615, 2.664, 2.206], [0.0, 0.0, 2.206], [-1.538, 2.664, 2.206], [0.0, 3.553, 2.831], [-1.538, 0.888, 2.831], [-9.23, 3.553, 2.831], [-10.768, 0.888, 2.831], [-6.153, 3.553, 2.831], [-7.692, 0.888, 2.831], [-3.077, 3.553, 2.831], [-4.615, 0.888, 2.831], [-0.008, 3.554, 4.716], [-1.545, 0.889, 4.712], [-9.232, 3.552, 4.719], [-10.77, 0.888, 4.717], [-6.156, 3.55, 4.727], [-7.695, 0.882, 4.72], [-3.085, 3.554, 4.724], [-4.622, 0.89, 4.719], [-10.774, 4.438, 5.338], [-0.007, 1.775, 5.334], [-7.694, 4.434, 5.356], [-9.229, 1.776, 5.344], [-4.622, 4.448, 5.354], [-6.163, 1.77, 5.354], [-1.547, 4.446, 5.344], [-3.083, 1.774, 5.345], [-12.32, 1.773, 7.211], [-10.781, 4.433, 7.222], [-3.088, 1.775, 7.232], [-1.552, 4.45, 7.233], [-9.231, 1.774, 7.231], [-6.17, 1.766, 7.248], [-4.631, 4.454, 7.25], [-7.703, 4.429, 7.254], [-1.547, 2.673, 7.844], [-10.782, 2.647, 7.841], [-4.632, 2.672, 7.844], [-9.247, 5.327, 7.846], [-12.315, 5.332, 7.853], [-3.087, 0.004, 7.892], [-7.698, 2.652, 7.903], [-6.177, 5.324, 7.906], [-1.549, 2.689, 9.719], [-4.634, 2.691, 9.706], [-10.794, 2.624, 9.713], [-9.27, 5.33, 9.735], [-12.314, 5.331, 9.757], [-3.089, 0.017, 9.826], [-6.202, 5.317, 9.839], [-7.698, 2.64, 9.837], [-3.107, 1.825, 10.343], [-10.79, 4.396, 10.331], [-0.046, 1.772, 10.394], [-1.528, 4.456, 10.436], [-9.271, 1.759, 10.456], [-7.775, 4.426, 10.436], [-4.642, 4.439, 10.465], [-6.115, 1.778, 10.453], [-11.237, 3.389, 12.491], [-2.849, 2.729, 12.536], [-9.064, 4.449, 12.498], [-5.032, 1.675, 12.596], [-0.58, 1.698, 12.782], [-9.412, 1.818, 12.828], [-4.679, 4.298, 12.837], [-1.151, 4.346, 12.83], [-7.081, 0.414, 13.597], [-2.94, 0.454, 14.31], [-11.131, 0.363, 14.337], [-7.062, 3.06, 13.93], [-11.127, 3.049, 14.881], [-3.006, 3.037, 14.905], [-5.304, 1.332, 15.672], [-8.857, 1.326, 15.743], [-0.876, 1.401, 15.966], [-8.807, 3.995, 15.733], [-5.322, 4.007, 15.77], [-0.916, 4.108, 16.184], [-10.908, 5.011, 17.178], [-3.225, 5.012, 17.159], [-7.079, 5.044, 17.442], [-11.029, 2.282, 17.651], [-3.122, 2.278, 17.636], [-7.061, 2.305, 17.672], [-0.922, 3.504, 18.824], [-5.104, 3.678, 18.903], [-9.038, 3.675, 18.901], [-0.928, 0.86, 18.762], [-5.1, 1.018, 19.035], [-9.048, 1.022, 19.048], [-11.148, 4.949, 20.034], [-3.008, 4.944, 20.033], [-7.067, 5.021, 20.301], [-10.973, 2.315, 20.573], [-3.187, 2.307, 20.573], [-7.067, 2.379, 20.69]]}}], "notes_on_the_results": {"notes": ["the search could add or remove atoms at the chemical potentials given, as if from a reservoir, and the interface energy includes what that gained; had the two crystals been their only source, with pure elements left over, the same cells would give 2.09 J/m², or less if those elements reacted in turn"]}, "run_times": ["structure search with the learned potential PET-MAD (191 atoms): 1,717 s on 16 vCPUs (AMD EPYC).", "r²SCAN relaxation in our DFT code (191 atoms): 226 s on 16 vCPUs (AMD EPYC).", "r²SCAN single point in our DFT code (191 atoms): 1,075 s on 16 vCPUs (Intel Xeon)."]}